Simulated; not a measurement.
{"formula": "BaGeTeO6", "space_group": "P-6c2", "property": "band gap under pressure", "method": {"name": "r²SCAN, from cells of slightly less and more volume with the shape and atoms relaxed, at 0 K", "program": "dft", "known_error": "In our tests of r²SCAN on nine mostly stiff crystals without moments, the gap's dE/d ln V was on average 1.0 eV from the measured one and its dE/dP 7 meV per GPa, though a soft crystal's error per GPa can be many times that."}, "notes": ["The slopes leave out spin–orbit coupling, which can change them.", "The remaining notes are on the crystal's structure and ground state.", "The gap in r²SCAN is typically 20 to 30% too narrow, by our tests."], "structure": {"cell": {"a": 5.109, "c": 11.669}, "sites": [["Ba", "2b", 0, 0, 0.25], ["Ge", "2c", "1/3", "2/3", 0], ["Te", "2e", "2/3", "1/3", 0], ["O", "12l", 0.0039, 0.3885, 0.093]], "relaxed_in": "r²SCAN", "starting_structure": "a calculated one from the Open Quantum Materials Database"}, "values": {"gap_slope_with_pressure_meV_per_GPa": 49.5, "gap_slope_with_log_volume_eV": -4.92, "least_direct_gap_slope_with_log_volume_eV": -6.0, "hydrostatic_bulk_modulus_GPa": 99.3}, "ground_state": {"method": "r²SCAN", "program": "dft", "energy_above_hull_meV_per_atom": 0, "band_gap_eV": 3.86, "band_gap_with_spin_orbit_eV": 3.87, "magnetic_order": "none"}, "notes_on_the_results": {"notes": ["With 2% less and more volume (steps of 0.02 in ln V), and the shape and atoms relaxed, the pressure changes by +2.08 and −1.89 GPa, which is a bulk modulus of 99.3 GPa. Each 1% of volume changes a by 0.21% and c by 0.59%.", "The r²SCAN gap changes by +98 meV when squeezed and by −99 meV when stretched, so dE/d ln V is −4.92 eV and dE/dP is 49.5 meV per GPa.", "The least direct gap changes by +121 meV when squeezed and by −120 meV when stretched, so its dE/d ln V is −6.00 eV and its dE/dP is 60.5 meV per GPa."]}, "run_times": {"this_property": ["r²SCAN relaxation in a fixed cell, 5 runs (18 atoms, 256 k-points): from 11 s (1 step) to 28 s (2 steps) on 16 vCPUs, summing to 1.7 min.", "r²SCAN single point with band energies, 3 runs (18 atoms, 50 k-points, bands at 28 k-points): 24 to 25 s each on 4 vCPUs (AMD EPYC), summing to 73 s.", "Together these used 32 vCPU-minutes."]}}